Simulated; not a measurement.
{"formula": "BiTiS2", "space_group": "R-3m", "property": "Bader charges", "method": {"name": "r²SCAN, with Bader's analysis of the density", "program": "our DFT code", "known_error": "In our tests on over 100 crystals, our DFT code's and VASP's mean charges of an element differed by 0.01 e in the median, and by about 0.3 e at most, in perchlorates, where our DFT code's match a calculation with all the electrons."}, "notes": ["A Bader charge is not an oxidation state: in a salt it's usually smaller, and in an alloy it also counts how the atoms share the space.", "Our own script averages the atoms' charges, and gives any maximum of the density on a bond between two like atoms of a non-metal or metalloid to those atoms.", "Electrons between the atoms, as in an electride, count as an atom's unless the density has a maximum there.", "The values leave out spin–orbit coupling."], "values": {"mean_charges_e": {"Bi": 0.42, "Ti": 1.76, "S": -1.09}, "mean_basin_volumes_Å3": {"Bi": 30.5, "Ti": 9.1, "S": 24.1}}, "structure": {"cell": {"a": 3.444, "c": 25.653}, "sites": [["Bi", "3a", 0, 0, 0], ["Ti", "3b", 0, 0, 0.5], ["S", "6c", 0, 0, 0.1112]], "relaxed_in": "r²SCAN", "starting_structure": "a calculated one from the Alexandria database"}, "ground_state": {"method": "r²SCAN", "program": "our DFT code", "energy_above_hull_meV_per_atom": 35, "magnetic_order": "none"}, "run_times": {"this_property": ["Our DFT code, r²SCAN single point with Bader charges (4 atoms, 2,700 k-points): 29 s on 4 vCPUs (AMD EPYC)."]}}